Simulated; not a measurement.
{"compound": "Y(C10H10F7O2)3(bipy)", "formula": "C40H38F21N2O6Y", "g_per_mol": 1130.6, "ligands_with_charges_guessed_from_their_bond_lengths": {"C10H10F7O2": "CC(C)(C)C(=O)C=C([O-])C(F)(F)C(F)(F)C(F)(F)F, bound by 2 O in the start", "bipy": "c1ccnc(c1)-c1ccccn1, bound by 2 N in the start"}, "crystal": "This packing is hypothetical. The start is the measured structure of Dy(C10H10F7O2)3(bipy) (at 180 K, Gao et al., 2016, doi:10.1039/C5CE02571K; COD 7224101), with its Dy replaced by Y. A real crystal of the compound, if there is one, may pack or join in another way, which would probably make it less volatile. As it's used here, it's in P2_1/c and is made of molecules, with 4 C40H38F21N2O6Y in a primitive cell.", "method": "Plane-wave PAW DFT in VASP 6.6.1, at 520 eV, without spin–orbit coupling. rev-vdW-DF2 relaxed the crystal, with its cell and in its starting symmetry unless a mode at Γ proved clearly unstable, and the free molecule. r²SCAN-D4, r²SCAN+rVV10 and, in all but the dearest crystals, PBE0-D4 are single points on those structures. The compound is taken to stay this crystal and to evaporate whole: melting, other crystal forms, the loss of a ligand and decomposition weren't calculated, so a value doesn't show that it can be sublimed. Each molecule is in a cube that keeps it over 9 Å from its images, with a dipole correction. The crystal's k-mesh is 2×1×1 for its energies, in a primitive cell of 13.6×17.6×20.4 Å, and repeats over at least 10.5 Å for its relaxation. PBE0's exact exchange is cut off at 7 Å in both phases. No larger or smaller molecule was tried in the vapour. Its vibrations weren't calculated, so it has no vapour pressure, and the crystal's stability is untested.", "known_errors": ["In a check against measurements, rev-vdW-DF2 met our marks for enthalpies and temperatures, but missed our mark for changes between like compounds. They're mostly halides, carbonyls, cyclopentadienyls and β-diketonates, with no amide or alkoxide. Some vibrations, single points and gases' shapes were redone after its first scores.", "On 69 measured crystals the enthalpy's mean error was 13% in rev-vdW-DF2, 13% in r²SCAN-D4, 19% in r²SCAN+rVV10 and 11% in PBE0-D4, with biases of +8%, +3%, +17% and +3%. Part of that is the measurements', as two of one compound differ by 13% on average, in the 39 that have several. In rev-vdW-DF2 the change between 92 like pairs was off by 14 kJ/mol (81% of its mean size), with the right sign in 40 of the 53 changes of 10 kJ/mol or more.", "On 29, the kelvins at which a measured pressure is reached were off by 8%, 12%, 8% and 12%, in that order of methods, and the pressures by a mean 1.0, 1.6, 1.0 and 1.7 powers of ten. For the 16 metal-organics, hypothetical packings included, log10 of the calculated pressure over the measured one averaged +1.2, +1.9, +0.1 and +2.4, and 9 M(acac)3's entropies of sublimation were 12 to 20% too high, which r²SCAN+rVV10's high enthalpies offset.", "Hypothetical packings were off by 24% in 25 enthalpies and 15% in 6 temperatures, in rev-vdW-DF2. The worst temperature, ZrBr4's, was off by -44%.", "A second DFT program, our DFT code, repeated 44 early crystals' static energies on the same structures. It differed by a mean 1.5% in r²SCAN+rVV10, but was always lower in rev-vdW-DF2: by 4 to 7% for compounds with carbon, and by up to 18% for halides.", "In small crystals, 680 eV (six tested) or finer grids (five) moved the static energies by 0.6% at most. Another 3 Å on the least vacuum and the mesh's least repeat (eleven) moved them by up to 0.3%, or 2% in SbI3. A larger cell for the vibrations moved six crystals' entropies by up to 1.6%, and their lowest optical modes by up to 7%, but in 39 whose first cell had forces of over 0.04 eV/Å it moved the entropy by up to 6%, and in 17 of those a low mode by 10 to 58%. ", "For a random 30 early molecules of over 35 atoms, a longer search of the gas's shapes, from another seed, gained at most 0.6 kJ/mol (0.3% of the static energy). "], "spin": {"net_unpaired_electrons": "0", "about": "No other spin of the crystal's own molecule was calculated."}, "sublimation": [{"change": "Y(C10H10F7O2)3(bipy), crystal → Y(C10H10F7O2)3(bipy), gas", "static_energy_kJ_per_mol": {"rev-vdW-DF2": 193.0, "r²SCAN-D4": 177.1, "r²SCAN+rVV10": 219.1, "PBE0-D4": 159.2, "range": "59.9 kJ/mol, 32% of their mean size"}, "enthalpy_at_298_K_kJ_per_mol_guessed_as_2RT_less": {"rev-vdW-DF2": 188.0, "r²SCAN-D4": 172.1, "r²SCAN+rVV10": 214.2, "PBE0-D4": 154.3, "range": "59.9 kJ/mol, 33% of their mean size"}}], "parts_of_the_first_static_energy_kJ_per_mol": {"parting_the_rigid_molecules_in_rev-vdW-DF2": 214.7, "their_relaxing_in_the_gas_in_rev-vdW-DF2": -21.8, "the_D4_term_of_r²SCAN-D4": 118.2, "the_D4_term_of_PBE0-D4": 178.1}, "in_rev-vdW-DF2": {"mean_bonds_Å": {"relaxed_crystal": {"Y–O": 2.32, "Y–N": 2.53}, "gas": {"Y–O": 2.315, "Y–N": 2.539}}, "crystal": {"density_g_per_cm3": 1.632, "short_contacts_between_molecules_Å": {"F···C": 2.99, "H···H": 2.17, "F···H": 2.46}, "space_group": "P2_1/c", "hall_symbol": "-P 2ybc", "cell_Å_and_degrees": [13.588, 20.408, 17.64, 90.0, 109.871, 90.0], "fractional_sites": "Y 0.2463 0.0108 0.7671; F 0.7472 0.1612 0.9473; F 0.6860 0.2104 0.8302; F 0.6461 0.2480 0.9326; F 0.7149 0.0256 0.7648; F 0.7228 0.1232 0.7140; F 0.6766 0.0379 0.6339; F 0.5786 0.1654 0.5416; F 0.4237 0.1709 0.4474; F 0.4897 0.0753 0.4968; F 0.6101 0.0669 0.9742; F 0.5521 0.1628 0.0006; F 0.9125 0.9539 0.8016; F 0.8118 0.9378 0.6746; F 0.3018 0.0662 0.5192; F 0.2547 0.1708 0.5059; F 0.5827 0.1000 0.8228; F 0.4816 0.1852 0.8258; F 0.8736 0.0770 0.6532; F 0.9141 0.0805 0.7865; F 0.4904 0.1099 0.6468; F 0.4389 0.2107 0.6043; O 0.4041 0.0526 0.8500; O 0.0686 0.0029 0.7464; O 0.2909 0.0608 0.6643; O 0.2303 0.0248 0.8925; O 0.1694 0.9464 0.6527; O 0.1977 0.1195 0.7625; N 0.2459 0.8964 0.8212; N 0.3868 0.9343 0.7537; C 0.2215 0.7670 0.8616; C 0.5290 0.8488 0.7234; C 0.1581 0.8162 0.8748; C 0.5274 0.9147 0.7028; C 0.2976 0.7835 0.8286; C 0.4592 0.8264 0.7598; C 0.3681 0.0949 0.9653; C 0.9945 0.9238 0.6415; C 0.2386 0.1735 0.6585; C 0.1733 0.8802 0.8540; C 0.4557 0.9558 0.7201; C 0.3083 0.8490 0.8088; C 0.3875 0.8702 0.7733; C 0.4266 0.0858 0.9151; C 0.9945 0.9668 0.7024; C 0.2791 0.1180 0.6341; C 0.2722 0.0611 0.9532; C 0.0842 0.9169 0.6174; C 0.1978 0.1713 0.7228; C 0.2897 0.0825 0.0996; C 0.1508 0.0066 0.0141; C 0.1383 0.1271 0.9843; C 0.1850 0.8706 0.5345; C 0.0400 0.8048 0.5555; C 0.9984 0.9068 0.4688; C 0.2259 0.2521 0.8321; C 0.0441 0.2137 0.7537; C 0.1381 0.2901 0.6898; C 0.6629 0.1928 0.8966; C 0.7401 0.0583 0.7072; C 0.4814 0.1388 0.5151; C 0.5372 0.1156 0.9416; C 0.8941 0.9749 0.7233; C 0.3144 0.1248 0.5595; C 0.5648 0.1474 0.8710; C 0.8575 0.0478 0.7182; C 0.4309 0.1459 0.5819; C 0.2145 0.0688 0.0139; C 0.0772 0.8743 0.5441; C 0.1510 0.2325 0.7479; H 0.2123 0.7160 0.8770; H 0.5841 0.8148 0.7116; H 0.0978 0.8057 0.9011; H 0.5807 0.9345 0.6743; H 0.3481 0.7456 0.8187; H 0.4605 0.7751 0.7768; H 0.4013 0.1252 0.0186; H 0.9226 0.8977 0.6089; H 0.2338 0.2186 0.6245; H 0.1267 0.9208 0.8639; H 0.4520 0.0079 0.7058; H 0.3279 0.1307 0.1045; H 0.3512 0.0448 0.1196; H 0.2457 0.0825 0.1418; H 0.2022 0.9635 0.0326; H 0.0933 0.9972 0.9540; H 0.1085 0.0128 0.0570; H 0.0915 0.1328 0.0241; H 0.0846 0.1184 0.9224; H 0.1807 0.1734 0.9852; H 0.2131 0.9195 0.5249; H 0.2437 0.8493 0.5883; H 0.1802 0.8395 0.4822; H 0.0934 0.7817 0.6109; H 0.0389 0.7739 0.5039; H 0.9605 0.8045 0.5587; H 0.0261 0.9556 0.4584; H 0.9207 0.9125 0.4747; H 0.9891 0.8765 0.4151; H 0.3045 0.2632 0.8306; H 0.2337 0.2121 0.8756; H 0.1961 0.2961 0.8534; H 0.0104 0.2560 0.7751; H 0.0522 0.1725 0.7953; H 0.9888 0.1988 0.6943; H 0.2138 0.3082 0.6884; H 0.0997 0.3311 0.7092; H 0.0895 0.2769 0.6277"}, "gas": {"Y(C10H10F7O2)3(bipy)": {"search": "The learned potential OrbMol-v2 relaxed 88 shaken starts, with any groups turned, and no other isomer tried. DFT relaxed the shape that it has in the crystal's start, and the potential's lowest. The second ended lower, by 12.7 kJ/mol.", "ligand_atoms_at_bonding_distance": "Y has 2 N and 6 O", "dipole_D": 9.08, "structure_Å": "Y -0.736 -0.361 0.073; F -1.276 3.031 3.627; F -0.447 3.518 1.645; F -0.772 5.105 3.117; F 3.598 -0.275 -4.685; F 2.827 -0.560 -2.649; F 3.719 -2.252 -3.731; F 5.202 -1.418 1.629; F 5.186 0.607 0.772; F 3.517 -0.771 0.381; F -3.833 2.264 2.837; F -4.779 3.515 1.270; F -0.492 -2.627 -4.272; F 1.366 -3.806 -4.010; F 3.701 2.491 2.305; F 2.142 1.598 3.605; F -2.565 4.999 0.967; F -3.379 4.913 3.033; F 0.830 -0.348 -4.513; F 1.771 -1.921 -5.754; F 2.908 -0.874 3.050; F 4.658 0.396 3.531; O -2.077 1.259 1.086; O 0.019 -1.308 -1.892; O 0.906 0.506 1.427; O -2.432 0.101 -1.405; O 0.583 -2.219 0.658; O 0.116 1.479 -1.019; N -2.222 -2.426 0.038; N -1.502 -1.230 2.326; C -3.399 -4.945 -0.084; C -2.142 -2.213 4.849; C -3.108 -4.246 -1.254; C -1.453 -1.011 4.715; C -3.102 -4.362 1.144; C -2.507 -2.914 3.704; C -3.518 2.061 -0.662; C 1.139 -3.358 -1.336; C 1.982 2.265 0.194; C -2.519 -2.988 -1.142; C -1.158 -0.555 3.431; C -2.513 -3.091 1.180; C -2.167 -2.400 2.446; C -2.990 2.017 0.627; C 0.630 -2.388 -2.187; C 1.816 1.384 1.254; C -3.202 1.085 -1.642; C 1.077 -3.232 0.083; C 1.058 2.320 -0.885; C -4.695 2.364 -3.292; C -4.643 -0.145 -3.247; C -2.634 1.145 -4.050; C 1.410 -4.055 2.437; C 0.876 -5.673 0.596; C 3.133 -4.544 0.675; C -0.207 4.200 -1.876; C 1.265 2.751 -3.321; C 2.291 4.406 -1.734; C -1.271 3.942 2.628; C 2.956 -1.140 -3.865; C 4.411 -0.363 1.311; C -3.580 2.974 1.685; C 0.770 -2.604 -3.705; C 2.825 1.436 2.417; C -2.705 4.203 2.077; C 1.564 -1.495 -4.467; C 3.691 0.147 2.593; C -3.810 1.137 -3.051; C 1.626 -4.373 0.953; C 1.130 3.430 -1.944; H -3.851 -5.937 -0.125; H -2.399 -2.602 5.836; H -3.323 -4.662 -2.239; H -1.146 -0.426 5.583; H -3.320 -4.901 2.065; H -3.056 -3.851 3.795; H -4.256 2.825 -0.884; H 1.615 -4.231 -1.775; H 2.805 2.972 0.239; H -2.266 -2.395 -2.024; H -0.617 0.379 3.272; H -5.576 2.374 -2.631; H -5.061 2.351 -4.331; H -4.138 3.303 -3.146; H -5.478 -0.190 -2.529; H -4.017 -1.039 -3.110; H -5.063 -0.165 -4.265; H -1.966 0.289 -3.878; H -2.041 2.068 -3.952; H -3.023 1.095 -5.080; H 1.905 -3.117 2.722; H 0.339 -3.949 2.670; H 1.819 -4.872 3.051; H -0.209 -5.558 0.752; H 1.230 -6.491 1.245; H 1.041 -5.974 -0.449; H 3.685 -3.624 0.918; H 3.332 -4.796 -0.377; H 3.532 -5.359 1.301; H -0.323 4.711 -0.907; H -1.057 3.515 -2.008; H -0.235 4.961 -2.672; H 1.231 3.514 -4.115; H 0.450 2.032 -3.480; H 2.222 2.213 -3.404; H 3.267 3.898 -1.786; H 2.219 4.929 -0.768; H 2.272 5.169 -2.528"}}}, "run_times": ["r²SCAN single point on a molecule, to choose its spin, in VASP (108 atoms): 220 s on 32 vCPUs (AMD EPYC).", "rev-vdW-DF2 relaxation of a crystal and its cell in VASP, 2 runs (432 atoms): 3,616 to 10,945 s each on 32 vCPUs (AMD EPYC).", "single points on a crystal, up to r²SCAN+rVV10, in VASP (432 atoms): 6,579 s on 32 vCPUs (Intel Xeon).", "single points on a crystal, up to PBE0, in VASP (432 atoms): 45,336 s on 32 vCPUs (AMD EPYC).", "rev-vdW-DF2 single point on a molecule in its crystal's shape, in VASP (108 atoms): 661 s on 32 vCPUs (Intel Xeon).", "a search of a molecule's shapes, with the learned potential OrbMol-v2 (108 atoms): 1,721 s on 8 vCPUs (AMD EPYC).", "rev-vdW-DF2 relaxation of a molecule in VASP, 2 runs (108 atoms): 4,209 to 11,539 s each on 32 vCPUs (AMD EPYC, Intel Xeon).", "single points on a molecule, up to r²SCAN+rVV10, in VASP (108 atoms): 1,960 s on 32 vCPUs (AMD EPYC).", "single points on a molecule, up to PBE0, in VASP (108 atoms): 5,244 s on 32 vCPUs (AMD EPYC)."]}